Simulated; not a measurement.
{"what": "The passage of one Mo atom through graphene with a divacancy whose 4 rim atoms are replaced by N and O in turn.", "series": ["Metals through graphene with a divacancy whose 4 rim atoms are replaced by N and O in turn (the metal changes)", "Mo through openings in graphene (the opening changes)"], "method": "Plane-wave PAW DFT in our DFT code, with a smooth cutoff about 540 eV, Gaussian smearing of 0.05 eV, a dipole correction and a search for lower electronic states at each minimum and top. Structures, and every value that names no other method, are from r²SCAN+rVV10 on a shifted 2×2 k-mesh, at its own lattice constant. The values of HSE06+rVV10, rev-vdW-DF2, RPBE are single points at those structures, and not their own minima or saddles. HSE06's rVV10 has our DFT code's own fitted damping. RPBE has no dispersion. Each value under energies includes the change that r²SCAN+rVV10 gave on a shifted 4×4 k-mesh. The periodic cell is neutral, with one guest, and the sheet free-standing, with no substrate, metal film or field. Energies are static, with no zero-point or thermal terms, and with collinear spin and no spin–orbit coupling.", "search": "The learned potential PET-MAD-S 1.6 proposed the structures: it dropped the atom on up to ten spots of each face (or of one, where they're alike) and put it at 16 random places in the sheet, all within 2.5 Å of the defect's middle, and relaxed 15 ways through, of which 2 had their minima relaxed in DFT. The minima and tops given here were then relaxed in r²SCAN+rVV10, with every atom free and the cell fixed, the tops by a climbing elastic band. The atom was also dropped into the widest channel, and straight over the potential's best landing, in r²SCAN+rVV10 itself. The path is the lowest over all those hops, which may be joined through copies by symmetry. Hops that looked far lower than the highest weren't climbed. No path was tried on which the atom stays behind in place of one of the sheet's, so a lower route may exist.", "lab_check": "The barriers are unchecked, as we found no measured one for a metal's passage through a known opening. Against related measurements, mostly on supported sheets or bulk crystals, r²SCAN+rVV10 missed two of our marks. Taking a top under the free atom's energy plus 0.3 eV as passable, it gave 4 of 5 reported outcomes (3 of them inferred with DFT's help), but not the only one that was blocked, Au at bilayer silica. For K on graphene it gave a binding 46% (0.46 eV) stronger, and a height just over 7% lower, than those on graphite, against marks of 25% and 7%. It met our marks on 6 bond lengths in graphene's holes (1.2% off on average; 4 are EXAFS fits of N-doped carbon powders) and on adatoms' sites and magnetism (5 of 6 right, but not Co's site).", "known_errors": "The search can miss a lower path or minimum. A second one, with other random starts and twice the effort, moved 5 of 58 random cases' barriers by over 0.1 eV: one down by 0.4 eV (53%), and four up by 8 to 14%. Another learned potential led DFT to a barrier over 0.1 eV lower in 2 of 27 (by 4 to 5%), and to such a deeper minimum in 1 of 28 (by 7% of its binding). Cells about twice as large moved 10 barriers by 0.05 eV on average (1.5% of their mean, but 45% of the smallest), and their binding energies by up to 7%, though the cases that depend most on the k-mesh weren't among them. In 4 cases VASP, on the same structures, differed by up to 0.02 eV in the barrier (at most 8%) and up to 0.13 eV in the binding energy (29% of that one).", "definitions": "A minimum counts if the guest has pulled none of the sheet's atoms from its place and lies within 3.3 Å of the defect's axis, or else only where no other was found. A landing is the lowest such one that an atom dropped from that side relaxed into, which can lie within the sheet, or at which the proposed paths stopped at over 0.5 Å from the middle on that side, if the way from there has the same top. A barrier is the path's top over that landing, so it leaves out the energy to get away again afterwards. The binding energy is the free atom's and the empty sheet's, less that of the deepest minimum that counts, which needn't lie on the path. A height is over the sheet's middle plane, as that lies about the atom. The solid metal is bcc Mo.", "empty_sheet": {"cell": "C66O2N2", "unstrained_lattice_constant_A": 2.455, "faces_are_alike": true, "widest_straight_channel_radius_to_the_nuclei_A": 1.89, "buckling_A": 0.01, "cell_moment_muB": {"r²SCAN+rVV10": 0.0, "HSE06+rVV10": 0.0, "rev-vdW-DF2": 0.0, "RPBE": 0.0}, "work_function_of_the_upper_face_eV": 4.34, "about": "This is the lowest form that was found from starts near the plain cut. One whose atoms have hopped to other sites could be lower.", "largest_move_as_the_opening_relaxed_A": 0.11}, "free_atom_moment_muB": {"r²SCAN+rVV10": 6.0, "HSE06+rVV10": 6.0, "rev-vdW-DF2": 6.0, "RPBE": 6.0}, "outcome": "In r²SCAN+rVV10 the opening holds the atom 3.7 eV more tightly than the perfect sheet does, so getting away costs more than passing. In its deepest minimum the guest has opened a bond of the sheet, and pushed one O 1.5 Å from its site. That minimum still counts, as each atom keeps at least half of its bonds.", "energies": {"barrier_from_above_eV": {"r²SCAN+rVV10": 0.14, "HSE06+rVV10": 0.1, "rev-vdW-DF2": 0.16, "RPBE": 0.19}, "binding_energy_eV": {"r²SCAN+rVV10": 4.04, "HSE06+rVV10": 3.81, "rev-vdW-DF2": 4.6, "RPBE": 3.44}, "top_over_the_free_atom_eV": {"r²SCAN+rVV10": -2.59, "HSE06+rVV10": -2.74, "rev-vdW-DF2": -2.78, "RPBE": -1.47}, "top_over_the_deepest_minimum_eV": {"r²SCAN+rVV10": 1.45, "HSE06+rVV10": 1.07, "rev-vdW-DF2": 1.82, "RPBE": 1.97}, "deepest_minimum_over_the_solid_metal_eV": {"r²SCAN+rVV10": 1.95}, "top_over_the_solid_metal_eV": {"r²SCAN+rVV10": 3.41}, "deepest_minimum_over_an_adatom_on_the_perfect_sheet_eV": {"r²SCAN+rVV10": -3.74, "HSE06+rVV10": -3.55, "rev-vdW-DF2": -4.24, "RPBE": -3.61}, "top_over_an_adatom_on_the_perfect_sheet_eV": {"r²SCAN+rVV10": -2.29, "HSE06+rVV10": -2.48, "rev-vdW-DF2": -2.42, "RPBE": -1.64}}, "agreement": {"barrier_from_above": "The 4 functionals span 0.09 eV (64% of r²SCAN+rVV10's value), and agree on the sign.", "binding_energy": "The 4 functionals span 1.16 eV (29% of r²SCAN+rVV10's value), and agree on the sign.", "top_over_the_free_atom": "The 4 functionals span 1.31 eV (51% of r²SCAN+rVV10's value), and agree on the sign."}, "landing_from_above": {"height_A": 0.64, "nearest_neighbours_A": {"N": [2.03, 2.04], "O": [2.06, 2.06]}, "guest_hirshfeld_moment_muB": 3.23, "guest_bader_charge_e": 1.4, "largest_move_of_a_sheet_atom_A": 0.46, "cell_moment_muB": {"r²SCAN+rVV10": 3.99, "HSE06+rVV10": 4.0, "rev-vdW-DF2": 3.71, "RPBE": 3.88}, "about_the_moments": "On the finer k-mesh r²SCAN+rVV10 gives the cell 3.69 μB, so these moments, and the splitting of any levels, come partly from the coarser one.", "work_function_of_the_upper_face_eV": 3.6}, "deepest_minimum": {"height_A": -0.18, "nearest_neighbours_A": {"O": [1.98], "C": [2.01, 2.4], "N": [2.08, 2.1]}, "guest_hirshfeld_moment_muB": 1.81, "guest_bader_charge_e": 1.66, "sheet_bonds_opened": ["C–O from 1.37 to 2.55 Å"], "largest_move_of_a_sheet_atom_A": 1.54, "cell_moment_muB": {"r²SCAN+rVV10": 2.0, "HSE06+rVV10": 2.0, "rev-vdW-DF2": 2.0, "RPBE": 2.0}, "work_function_of_the_upper_face_eV": 4.09}, "top_of_the_path": {"height_A": 0.0, "nearest_neighbours_A": {"N": [2.0, 2.0], "O": [2.05, 2.05]}, "guest_hirshfeld_moment_muB": 3.16, "guest_bader_charge_e": 1.42, "largest_move_of_a_sheet_atom_A": 0.49, "cell_moment_muB": {"r²SCAN+rVV10": 4.0, "HSE06+rVV10": 4.0, "rev-vdW-DF2": 3.73, "RPBE": 3.92}, "about_the_moments": "On the finer k-mesh r²SCAN+rVV10 gives the cell 3.72 μB, so these moments, and the splitting of any levels, come partly from the coarser one.", "work_function_of_the_upper_face_eV": 3.65, "energy_of_bending_the_sheet_alone_eV": 1.17}, "lower_minimum_with_an_atom_of_the_sheet_out_of_its_place": {"under_the_deepest_that_counts_eV": 1.56, "height_A": -0.37, "from_the_axis_A": 1.01, "nearest_neighbours_A": {"O": [1.68], "C": [2.03, 2.16], "N": [2.14, 2.34]}, "sheet_bonds_opened": ["C–O from 1.37 to 3.04 Å", "C–O from 1.37 to 3.05 Å"]}, "path": {"about": "From above to below, in r²SCAN+rVV10, without the finer mesh. Energies count from the landing from above, and the images' include the smearing's entropy.", "steps": [{"minimum_eV": 0.0, "height_A": 0.64, "nearest_neighbours_A": {"N": [2.03, 2.04], "O": [2.06, 2.06]}}, {"hop": "climbed", "top_eV": 0.13, "images_height_A": [0.64, 0.55, 0.0, -0.56, -0.64], "images_eV": [0.0, 0.04, 0.14, 0.04, 0.0], "images_cell_moment_muB": [4.0, 4.0, 4.0, 4.0, 4.0]}, {"minimum_eV": 0.0, "height_A": -0.64, "nearest_neighbours_A": {"N": [2.03, 2.04], "O": [2.06, 2.06]}}], "crosses_this_far_from_the_axis_A": 0.0, "higher_paths_tops_eV": [0.83, 1.26]}, "structures": {"about": "Cartesian positions in Å, from r²SCAN+rVV10, of the guest and of 24 of the sheet's atoms about its way.", "cell": [[14.728, 0.0, 0.0], [-7.364, 12.755, 0.0], [0.0, 0.0, 14.0]], "empty": ["C -1.78 2.49 0.00", "O -0.57 1.84 0.00", "C -1.82 3.90 0.00", "C 1.82 -3.90 0.00", "O 0.57 -1.84 0.00", "C 1.78 -2.49 0.00", "N 1.84 0.41 0.00", "C 2.99 -0.27 0.00", "C 0.62 2.51 0.00", "C 1.84 1.75 0.00", "C 0.63 3.90 0.00", "C 2.97 -1.73 0.00", "C 4.28 0.38 0.00", "C 3.06 2.50 0.00", "C 4.29 1.79 0.00", "C -4.28 -0.38 0.00", "C -4.29 -1.79 0.00", "C -3.06 -2.50 0.00", "C -2.99 0.27 0.00", "N -1.84 -0.41 0.00", "C -2.97 1.73 0.00", "C -0.63 -3.90 0.00", "C -1.84 -1.75 0.00", "C -0.62 -2.51 0.00"], "landing_from_above": ["Mo 0.00 0.00 0.87", "C -1.82 2.53 0.23", "O -0.55 1.94 0.45", "C -1.82 3.91 0.10", "C 1.82 -3.91 0.11", "O 0.55 -1.93 0.45", "C 1.82 -2.53 0.23", "N 1.92 0.47 0.37", "C 3.05 -0.28 0.19", "C 0.69 2.58 0.14", "C 1.88 1.83 0.13", "C 0.64 3.95 0.00", "C 2.99 -1.73 0.19", "C 4.29 0.37 0.02", "C 3.09 2.52 -0.06", "C 4.31 1.79 -0.06", "C -4.29 -0.37 0.03", "C -4.31 -1.80 -0.03", "C -3.09 -2.52 -0.03", "C -3.05 0.28 0.20", "N -1.92 -0.47 0.38", "C -2.99 1.73 0.19", "C -0.64 -3.95 0.01", "C -1.88 -1.83 0.15", "C -0.69 -2.58 0.15"], "deepest_minimum": ["Mo -0.05 0.68 -0.31", "C -1.91 2.49 -0.62", "O -1.03 1.94 -1.47", "C -1.83 3.87 -0.26", "C 1.83 -3.88 -0.01", "O 0.58 -1.79 -0.07", "C 1.81 -2.48 0.01", "N 1.92 0.42 0.38", "C 3.06 -0.30 0.20", "C 0.69 2.44 0.34", "C 1.95 1.80 0.38", "C 0.62 3.84 0.15", "C 3.01 -1.74 0.09", "C 4.31 0.36 0.17", "C 3.15 2.51 0.24", "C 4.35 1.79 0.19", "C -4.29 -0.37 -0.10", "C -4.30 -1.79 -0.04", "C -3.06 -2.48 -0.03", "C -3.06 0.32 -0.20", "N -1.84 -0.35 -0.13", "C -3.08 1.74 -0.30", "C -0.62 -3.89 -0.01", "C -1.83 -1.75 -0.06", "C -0.64 -2.49 -0.04"], "top_of_the_path": ["Mo 0.00 0.00 0.00", "C -1.83 2.52 -0.19", "O -0.57 1.90 -0.49", "C -1.83 3.91 -0.18", "C 1.83 -3.91 0.18", "O 0.57 -1.90 0.49", "C 1.83 -2.52 0.19", "N 1.93 0.45 -0.29", "C 3.06 -0.29 -0.13", "C 0.69 2.58 -0.36", "C 1.89 1.83 -0.32", "C 0.64 3.95 -0.28", "C 2.99 -1.73 0.02", "C 4.30 0.38 -0.13", "C 3.11 2.53 -0.23", "C 4.32 1.80 -0.16", "C -4.30 -0.38 0.13", "C -4.32 -1.80 0.16", "C -3.11 -2.53 0.23", "C -3.06 0.29 0.13", "N -1.93 -0.45 0.29", "C -2.99 1.73 -0.02", "C -0.64 -3.95 0.28", "C -1.89 -1.83 0.32", "C -0.69 -2.58 0.37"]}, "run_times": ["relaxation with r²SCAN+rVV10 in our DFT code (2 atoms): 4 s on 8 vCPUs (AMD EPYC).", "starting structures, relaxed by the learned potential PET-MAD-S 1.6 (70 atoms): 54 s on 4 vCPUs (AMD EPYC).", "r²SCAN+rVV10 relaxations in our DFT code, with searches for lower electronic states, 12 runs (70 to 71 atoms): 152 to 1,293 s each on 16 vCPUs (AMD EPYC, Intel Xeon).", "a search for resting places and paths, by the learned potential PET-MAD-S 1.6 (71 atoms): 514 s on 8 vCPUs (Intel Xeon).", "r²SCAN+rVV10 climbing elastic band in our DFT code, with a search for lower electronic states at its top, 4 runs (71 atoms): 600 to 1,824 s each on 16 vCPUs (AMD EPYC).", "single points in our DFT code, with searches for lower electronic states, by r²SCAN+rVV10, rev-vdW-DF2, RPBE, 5 runs (1 to 71 atoms): 38 to 398 s each on 16 vCPUs (AMD EPYC).", "HSE06+rVV10 single point in our DFT code, started from r²SCAN+rVV10's, with searches for lower electronic states, 5 runs (1 to 71 atoms): 14 to 43 s each on one H200.", "single points in our DFT code, with searches for lower electronic states, by r²SCAN+rVV10 (70 atoms): 250 s on 16 vCPUs (AMD EPYC).", "r²SCAN+rVV10 relaxation of the solid metal in our DFT code (1 atoms): 10 s on 8 vCPUs (AMD EPYC)."]}